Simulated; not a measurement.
{"formula": "Y2NiMnO6", "space_group": "P2_1/c", "property": "Bader charges", "method": {"name": "r²SCAN+U (U = 2.4 eV on Ni and 1.7 eV on Mn), with Bader's analysis of the density", "program": "our DFT code", "known_error": "In our tests on over 100 crystals, our DFT code's and VASP's mean charges of an element differed by 0.01 e in the median, and by about 0.3 e at most, in perchlorates, where our DFT code's match a calculation with all the electrons."}, "notes": ["A Bader charge is not an oxidation state: in a salt it's usually smaller, and in an alloy it also counts how the atoms share the space.", "Our own script averages the atoms' charges, and gives any maximum of the density on a bond between two like atoms of a non-metal or metalloid to those atoms.", "The remaining notes are on the crystal's structure and ground state.", "In our tests on oxides, the gap in r²SCAN with a U missed measured ones by 0.5 eV on average, and was about as often too wide as too narrow.", "r²SCAN+U can choose the wrong magnetic order, or give one to a crystal that really has none."], "structure": {"cell": {"a": 5.225, "b": 5.542, "c": 9.105, "beta": 124.6}, "sites": [["Y", "4e", 0.2303, 0.0707, 0.7489], ["Ni", "2a", 0, 0, 0], ["Mn", "2d", 0.5, 0, 0.5], ["O", "4e", 0.1515, 0.1874, 0.4488], ["O", "4e", 0.2614, 0.7084, 0.444], ["O", "4e", 0.3637, 0.0351, 0.2582]], "relaxed_in": "r²SCAN+U (U = 2.4 eV on Ni and 1.7 eV on Mn)", "starting_structure": "a calculated one from the Materials Project"}, "values": {"mean_charges_e": {"Y": 2.25, "Ni": 1.33, "Mn": 1.98, "O": -1.3}, "mean_basin_volumes_Å3": {"Y": 11.9, "Ni": 8.3, "Mn": 6.6, "O": 11.6}}, "ground_state": {"method": "r²SCAN+U", "program": "our DFT code", "energy_above_hull_meV_per_atom": 0, "magnetic_order": "ferromagnetic"}, "run_times": {"this_property": ["Our DFT code, r²SCAN+U single point with Bader charges (20 atoms, 200 k-points, spin-polarised): 38 s on 16 vCPUs (AMD EPYC)."]}}